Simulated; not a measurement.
{"formula": "Rb4CuAgAs2", "space_group": "C2/m", "property": "effective masses", "method": {"name": "r²SCAN+rVV10 without spin–orbit coupling or phonons, as the bare bands' conductivity masses, averaged over each edge's carriers at 300 K", "program": "The DFT code and BoltzTraP2 26.3.1", "known_error": "We have no test on bands as narrow as its holes', whose masses depend strongly on the functional, and whose real carriers often hop as small polarons, while in our tests the electrons' masses of 12 semiconductors were 8% off HSE06's."}, "notes": ["A carrier's mass is the harmonic mean over directions.", "The distance to the next band is the least at one k-point, among the states within 0.1 eV of the edge.", "The remaining notes are on the crystal's structure and ground state.", "The gap in r²SCAN+rVV10 is typically 20 to 30% too narrow, by our tests."], "values": {"electron_mass_mₑ": 0.43, "electron_masses_by_direction_mₑ": {"at 12° from c": 0.28, "along b": 0.54, "at 12° from the normal to the bc plane": 0.65}, "electron_density_of_states_mass_mₑ": 0.6, "effective_density_of_conduction_states_at_300_K_per_cm3": 1.2e+19, "conduction_bottom_at": "Γ", "distance_to_the_next_conduction_band_eV": 0.03, "hole_mass_mₑ": 3.8, "hole_masses_by_direction_mₑ": {"at 4° from the normal to the bc plane": 2.5, "along b": 5.1, "at 4° from c": 5.1}, "hole_density_of_states_mass_mₑ": 3.8, "effective_density_of_valence_states_at_300_K_per_cm3": 1.8e+20, "valence_top_at": "Γ", "distance_to_the_next_valence_band_eV": 0.29}, "structure": {"cell": {"a": 7.852, "b": 10.428, "c": 6.079, "beta": 91.76}, "sites": [["Rb", "8j", 0.144, 0.3305, 0.251], ["Cu", "2a", 0, 0, 0], ["Ag", "2c", 0, 0, 0.5], ["As", "4i", 0.2406, 0, 0.2333]], "relaxed_in": "r²SCAN+rVV10", "starting_structure": "a calculated one from the Open Quantum Materials Database"}, "ground_state": {"method": "r²SCAN+rVV10", "program": "dft", "energy_above_hull_meV_per_atom": 1, "magnetic_order": "none"}, "run_times": {"this_property": ["r²SCAN+rVV10 single point with band energies, 6 runs (8 atoms, 36 k-points): from 4 s (bands at 74 k-points) to 13 s (bands at 320 k-points) on 16 vCPUs, summing to 44 s.", "r²SCAN+rVV10 single point with band energies (8 atoms, 36 k-points, bands at 1 k-point): 9 s on 4 vCPUs (Intel Xeon).", "BoltzTraP2, band interpolation and Boltzmann transport (8 atoms, 5 bands, 608 irreducible k-points): 26 s on 4 vCPUs (Intel Xeon).", "Together these used 14 vCPU-minutes."]}}